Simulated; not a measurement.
{"formula": "Au8GaAl2", "space_group": "C2/m", "property": "Mössbauer parameters", "of": {"nucleus": "197Au"}, "method": {"name": "r²SCAN", "program": "dft", "known_error": "Those of linear gold(I) were 11 to 38% too small, and those of square-planar gold(III) up to 1.9 mm/s off, most of all where the measured one is near zero."}, "notes": ["Spin–orbit coupling is left out, which can move the gradients at and beside Au. In our tests it moved some heavy elements' by next to nothing, and Bi's in Bi₂Se₃ by over half.", "Where the asymmetry is near 1, the signs and Vzz's axis say little."], "values": {"sites": {"Au1": {"isomer_shift_mm_per_s": null, "quadrupole_splitting_mm_per_s": -0.73, "Vzz_1e21_V_per_m2": -6.86, "asymmetry": 0.02, "Vzz_axis": "at 55° to its shortest bond (to Ga)"}, "Au2": {"isomer_shift_mm_per_s": null, "quadrupole_splitting_mm_per_s": -1.58, "Vzz_1e21_V_per_m2": -13.5, "asymmetry": 0.81, "Vzz_axis": "towards a neighbouring Au"}, "Au3": {"isomer_shift_mm_per_s": null, "quadrupole_splitting_mm_per_s": -1.28, "Vzz_1e21_V_per_m2": -11.6, "asymmetry": 0.46, "Vzz_axis": "towards a neighbouring Au"}}}, "structure": {"cell": {"a": 7.443, "b": 13.567, "c": 4.61, "beta": 125.31}, "sites": [["Au", "4g", 0, 0.1201, 0], ["Au", "4i", 0.3595, 0, 0.1259], ["Au", "8j", 0.24, 0.3162, 0.2505], ["Ga", "2c", 0, 0, 0.5], ["Al", "4h", 0, 0.3415, 0.5]], "relaxed_in": "r²SCAN", "starting_structure": "a calculated one from the Alexandria database"}, "ground_state": {"method": "r²SCAN", "program": "dft", "energy_above_hull_meV_per_atom": 23, "magnetic_order": "none"}, "notes_on_the_results": {"notes": ["The parameters are for atoms at rest. Velocities are for the γ ray of 77.3 keV. The splitting has the sign of eQVzz, for the ground level's tabulated quadrupole moment Q of +547 mb (Stone, IAEA, INDC(NDS)-0833, 2021). A site's number counts its element's sites in the structure's order.", "At Au1 the isomer shift comes out as −0.62 mm/s.", "At Au2 the isomer shift comes out as +2.12 mm/s.", "At Au3 the isomer shift comes out as +1.29 mm/s.", "By Löwdin's projections in the DFT code, Au1's d orbitals hold 9.72 electrons, and dxy + dx²−y² − (dxz + dyz)/2 − dz² is +0.02, with z along the axis of Vzz; Au2's d orbitals hold 9.65 electrons, and dxy + dx²−y² − (dxz + dyz)/2 − dz² is +0.06, with z along the axis of Vzz; Au3's d orbitals hold 9.67 electrons, and dxy + dx²−y² − (dxz + dyz)/2 − dz² is +0.02, with z along the axis of Vzz. These counts move charge from anions to cations, so they compare only between sites with like neighbours, and to about 0.03 electron. A positive imbalance makes Vzz more positive, but uneven p orbitals, which aren't counted, often outweigh it.", "The isomer shift is against a source in Pt, from the density at the nucleus by a straight line that is fitted to the measured shifts of 12 sites. It misses those by nearly a fifth of their range, so the shift isn't given as a value."]}, "run_times": {"this_property": ["r²SCAN single point with electric field gradients (11 atoms, 1,008 k-points): 49 s on 16 vCPUs (Intel Xeon).", "r²SCAN single point with electric field gradients on a coarser k-mesh as a check (11 atoms, 480 k-points): 76 s on 4 vCPUs (Intel Xeon).", "r²SCAN single point (11 atoms, 480 k-points): 20 s on 16 vCPUs (AMD EPYC).", "Together these used 23 vCPU-minutes."]}}